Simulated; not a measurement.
{"formula": "BaLuCuSe3", "space_group": "Cmcm", "property": "effective masses", "method": {"name": "r²SCAN+rVV10 without spin–orbit coupling or phonons, as the bare bands' conductivity masses, averaged over each edge's carriers at 300 K", "program": "The DFT code and BoltzTraP2 26.3.1", "known_error": "In our tests against HSE06 with spin–orbit coupling, r²SCAN's mean masses were 8% off for the electrons of 12 semiconductors and 13% off for the holes of nine, which were mostly too light."}, "notes": ["A carrier's mass is the harmonic mean over directions.", "The distance to the next band is the least at one k-point, among the states within 0.1 eV of the edge.", "Coordinates of k are in the reciprocal axes of the conventional cell.", "The remaining notes are on the crystal's structure and ground state.", "r²SCAN+rVV10 puts Cu's and Ag's filled d levels too high, so such a compound's gap is typically 0.6 to 1.1 eV too narrow, and can close."], "values": {"electron_mass_mₑ": 0.53, "electron_masses_by_direction_mₑ": {"along a": 0.31, "along b": 0.8, "along c": 0.88}, "electron_density_of_states_mass_mₑ": 0.6, "effective_density_of_conduction_states_at_300_K_per_cm3": 1.2e+19, "conduction_bottom_at": "zone-boundary point k = (0, 1, 0)", "distance_to_the_next_conduction_band_eV": 0.51, "hole_mass_mₑ": 0.68, "hole_masses_by_direction_mₑ": {"along a": 0.36, "along c": 1.1, "along b": 1.4}, "hole_density_of_states_mass_mₑ": 0.76, "effective_density_of_valence_states_at_300_K_per_cm3": 1.7e+19, "valence_top_at": "Γ", "distance_to_the_next_valence_band_eV": 0.03}, "structure": {"cell": {"a": 4.102, "b": 13.871, "c": 10.422}, "sites": [["Ba", "4c", 0, 0.2531, 0.25], ["Lu", "4a", 0, 0, 0], ["Cu", "4c", 0, 0.5335, 0.25], ["Se", "4c", 0, 0.9331, 0.25], ["Se", "8f", 0, 0.3667, 0.5572]], "relaxed_in": "r²SCAN+rVV10", "starting_structure": "a calculated one, made by putting other elements into a structure from the Materials Project or the Crystallography Open Database and relaxing it with the learned potential PET-OMat"}, "ground_state": {"method": "r²SCAN+rVV10", "program": "dft", "energy_above_hull_meV_per_atom": 0, "magnetic_order": "none"}, "run_times": {"this_property": ["r²SCAN+rVV10 single point with band energies, 6 runs (12 atoms, 48 k-points): from 15 s (bands at 42 k-points) to 36 s (bands at 175 k-points) on 16 vCPUs, summing to 2.4 min.", "BoltzTraP2, band interpolation and Boltzmann transport (12 atoms, 6 bands, 537 irreducible k-points): 15 s on 4 vCPUs (AMD EPYC).", "Together these used 39 vCPU-minutes."]}}